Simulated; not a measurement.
{"formula": "AcCrPoO6", "space_group": "P-31c", "property": "refractive index and optical absorption", "method": {"name": "r²SCAN by independent particles, moved to HSE06's gap, without excitons, local fields, phonons or spin–orbit coupling", "program": "dft", "known_error": "We have no test on magnets, and in our tests on 54 other crystals with direct gaps over 1.2 eV, it missed the refractive index measured below the gap by 3% on average."}, "notes": ["The onsets share the error of HSE06's gap. In our tests on 44 magnetic insulators of 3d metals, HSE06 missed the measured gap, mostly an edge of absorption, by 0.7 eV on average, and was usually too wide.", "The remaining notes are on the crystal's structure and ground state.", "Nearly all the compounds of Po from which the hull is built are copies of like elements' compounds, so a missing competing phase is likelier than usual.", "r²SCAN can choose the wrong magnetic order, or give one to a crystal that really has none."], "caution": "Some of these results are doubtful; see the notes after them.", "structure": {"cell": {"a": 5.327, "c": 10.792}, "sites": [["Cr", "2c", "1/3", "2/3", 0.25], ["Ac", "2b", 0, 0, 0], ["Po", "2d", "2/3", "1/3", 0.25], ["O", "12i", -0.0163, 0.3649, 0.6462]], "relaxed_in": "r²SCAN", "starting_structure": "a guess, made by putting other elements into another crystal's structure, with its cell estimated from like compounds, by learned potentials and a fit to DFT's volumes"}, "values": {"refractive_index_at_long_wavelengths": 2.3, "electronic_permittivity": 5.27, "refractive_index_at_589_nm": 2.87, "refractive_index_at_589_nm_by_polarisation": {"across c": 3.17, "along c": 2.14}, "birefringence_at_long_wavelengths": 0.425, "birefringence_at_589_nm": 1.098, "abbe_number": null, "onset_of_direct_absorption_at_1_per_μm_eV": 2.2, "onset_above_band_gap_eV": 0.2, "onset_of_direct_absorption_at_10_per_μm_eV": 2.32, "direct_absorption_at_589_nm_per_μm": 0.058, "efficiency_of_an_ideal_solar_cell_0.5_μm_thick_by_direct_absorption_percent": 15.6}, "ground_state": {"method": "r²SCAN", "program": "dft", "energy_above_hull_meV_per_atom": 143, "magnetic_order": "antiferromagnetic"}, "notes_on_the_results": {"notes": ["Every transition is moved up by 1.25 eV, which makes the least direct gap 2.06 eV, as in HSE06. The band gap in HSE06 is 2.00 eV, and without phonons nothing is absorbed between the two.", "The transition across r²SCAN's least direct gap is forbidden or nearly so: its Kane energy 2|p|²/m is under 0.01 eV. The first transition at that point whose mean Kane energy is 1 eV or more lies 2.24 eV higher.", "Some polarisation reaches 1 per μm at 2.15 eV, and at 2.28 eV all of them do, a spread of 0.14 eV. By axis, it is first reached at 2.18 eV across c and 2.28 eV along c.", "Up to 9 eV, the mean ε₂, smoothed by 0.1 eV, has peaks of 9.3 at 2.5 eV, 3.3 at 4.5 eV and 7.1 at 8.1 eV.", "Light of 589 nm lies above the direct gap, so the index there is the real part of a complex one, which we haven't tested and which can change fast with the wavelength. The mean index rises by 0.0989 from 656 to 486 nm, for an Abbe number of 19.0, which doesn't count, since the crystal absorbs at or near those wavelengths.", "Sunlight (AM1.5G) offers 14.6 mA/cm² above the band gap of 2.00 eV, of which a film 500 nm thick on a mirror, with no reflection at its front, absorbs 10.0 by direct transitions. With only the radiative loss of a perfect absorber with that gap, a film's efficiency would be 15.6%. That is as uncertain as the absorption near the edge.", "The shift exceeds the gap that it corrects, so the strength of the absorption near the edge is uncertain. Where that absorption is strong, the index is uncertain too, even at long wavelengths. In a magnet one shift for all transitions is crude, and those within an ion's own shell, which colour many such crystals, are missing. Its magnetic order, with its orbitals, has less symmetry than the given structure, and so adds to any difference between polarisations. Domains, or warmth, would average that part out. If p, d or f levels of Po form a band edge, spin–orbit coupling mixes them, which can brighten a weak or forbidden transition, though not one that parity forbids, and can shrink the spread between polarisations.", "The order of its spins splits polarisations that the given structure makes alike, so the spread of the onsets is unsure, and the birefringence may owe something to that order.", "The remaining notes are on the crystal's structure and ground state.", "A non-collinear magnetic order, of which none was calculated, is likely to be lower.", "The ground state's band edges weren't searched for again with spin–orbit coupling, so its gap with that may be too wide.", "Without a U, the gap in r²SCAN of a compound with moments on an open d shell can be several times too narrow."]}, "run_times": {"this_property": ["HSE06 single point with band energies (36 atoms, 8 k-points, bands at 1 k-point, spin-polarised): 72 s on 32 vCPUs (Intel Xeon).", "r²SCAN single point with independent-particle optics, 2 runs (36 atoms, 72 k-points, spin-polarised): 3.1 min (1 k-point for the optics, 115 empty bands) and 61 min (180 empty bands, k·p interpolation between the k-points) on 16 vCPUs (Intel Xeon).", "Together these used 18 vCPU-hours."]}}